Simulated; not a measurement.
{"formula": "CrIr4CuGa2", "space_group": "P4/mmm", "property": "plasma frequency and Fermi velocity", "method": {"name": "r²SCAN", "program": "The DFT code and BoltzTraP2 26.3.1", "known_error": "In our tests on 28 metals, its plasma frequencies missed the measured ones by 13% in the median and were mostly too high, most of all in the magnets Fe and FeSn, at 1.7 and 2.6 times the measured."}, "notes": ["BoltzTraP2 interpolated the bands from 2912 irreducible k-points. The sums over the Fermi surface are at 300 K, without spin–orbit coupling, averaged over magnetic domains. The plasma frequency is Drude's, unscreened. All electrons are taken to have one mean free path λ, which isn't calculated. Correlations that make electrons heavier are left out.", "These are the figures of the magnetic order that is given, and can change much with that order.", "The remaining notes are on the crystal's structure and ground state.", "r²SCAN puts the magnetic metals Cr, Fe and Co too low in energy beside many of their compounds, so one that has been made can seem unstable, most of all where that element is among its competing phases.", "r²SCAN can give a metal moments that are too large, or that the real one lacks, and can choose the wrong order."], "structure": {"cell": {"a": 4.234, "c": 6.02}, "sites": [["Cr", "1a", 0, 0, 0], ["Ir", "4i", 0, 0.5, 0.2489], ["Cu", "1d", 0.5, 0.5, 0.5], ["Ga", "1b", 0, 0, 0.5], ["Ga", "1c", 0.5, 0.5, 0]], "relaxed_in": "r²SCAN", "starting_structure": "a calculated one from the Open Quantum Materials Database"}, "values": {"plasma_frequency_eV": 3.43, "rms_fermi_velocity_1e5_m_per_s": 4.52, "resistivity_times_mean_free_path_1e-16_ohm_m2": 20.4, "lowest_plasma_frequency_eV": 3.32, "highest_plasma_frequency_eV": 3.49, "resistivity_times_mean_free_path_along_best_axis_1e-16_ohm_m2": 18.9, "resistivity_times_mean_free_path_along_worst_axis_1e-16_ohm_m2": 24.1}, "ground_state": {"method": "r²SCAN", "program": "dft", "energy_above_hull_meV_per_atom": 16, "magnetic_order": "antiferromagnetic"}, "notes_on_the_results": {"notes": ["The plasma frequency is 3.49 eV in the ab plane and 3.32 along c, with a root mean square of 3.43. On their own k-mesh, these sums have 0.30 states per eV and atom at the Fermi level.", "The resistivity times λ is 18.9 × 10⁻¹⁶ Ω m² in the ab plane and 24.1 along c, with a harmonic mean of 20.4."]}, "run_times": {"this_property": ["r²SCAN single point with band energies, 18 runs (16 atoms, 384 k-points, spin-polarised): from 30 s (bands at 168 k-points) to 3.2 min (bands at 320 k-points) on 16 vCPUs, summing to 28 min.", "BoltzTraP2, band interpolation and Boltzmann transport, 5 runs (16 atoms): from 4 s (16 bands, 64 irreducible k-points) to 62 s (18 bands, 2,912 irreducible k-points) on 4 vCPUs (Intel Xeon), summing to 93 s.", "Together these used 7.5 vCPU-hours."]}}